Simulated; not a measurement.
{"formula": "SrPdSn3", "space_group": "I4mm", "property": "dilute substitutional solute", "of": {"solute": "Se"}, "method": {"name": "r²SCAN supercell, relaxed in a fixed cell and corrected for its strain", "program": "dft", "known_error": "In pure non-magnetic metals, plain r²SCAN missed 22 measured heats of solution by 0.13 eV on average and up to 0.5, 32 changes of volume by 0.6 Å³ and up to 3.8, with transition metals' the worst, and 18 bindings with a vacancy by 0.07 eV and up to 0.2, and all three heats at saturation were 0.3 to 0.7 eV too high; no compound was checked."}, "notes": ["One atom of Se took the place of one of Sn or Pd or Sr in a supercell of 50 atoms that repeats every 10.8 Å, and the atoms were relaxed in the fixed cell. Each of four unlike sites was calculated.", "An element's sites are numbered in the order in which the structure lists them.", "The values leave out spin–orbit coupling."], "caution": "Some of these results are doubtful; see the notes after them.", "values": {"replaces": "Sn", "site": ["Sn", "2a", 0, 0, 0.585], "heat_of_solution_from_its_element_eV": -0.75, "chemical_potential_of_the_replaced_atom_for_that_heat_from_its_element_eV": -0.09, "heat_of_solution_at_saturation_eV": 2.15, "change_of_volume_Å3_per_solute_atom": -0.1}, "structure": {"cell": {"a": 4.831, "c": 11.286}, "sites": [["Sr", "2a", 0, 0, 0], ["Pd", "2a", 0, 0, 0.3535], ["Sn", "2a", 0, 0, 0.585], ["Sn", "4b", 0, 0.5, 0.2498]], "relaxed_in": "r²SCAN", "starting_structure": "a measured one from the Crystallography Open Database"}, "ground_state": {"method": "r²SCAN", "program": "dft", "energy_above_hull_meV_per_atom": 0, "magnetic_order": "none"}, "notes_on_the_results": {"notes": ["Its heat of solution on Sn1 is −0.75 eV, counted from trigonal Se (space group P3_121), so dissolving it gives off heat. That is for the growth of the host that favours the solute most, with a chemical potential, counted from the element at 0 K, of −0.09 eV for Sn, in equilibrium with solid SrPdSn₂ (structure by analogy). The heat would be −0.26 eV on Sn2, 0.64 eV on Pd and 1.19 eV on Sr, in the growth that favours each. So those differences needn't be site preferences. The Se prefers the site of Sn1 to that of Pd by 1.48 eV where the host is grown poorest in Sn, the site of Sn1 to that of Pd by 1.29 eV where it is poorest in Pd, and the site of Sn1 to that of Pd by 1.42 eV where it is poorest in Sr. At saturation the heat on Sn1 is 2.15 eV, with chemical potentials, counted from the elements at 0 K, of −2.81 eV for Se and 0.00 eV for Sn, in equilibrium with solid PdSn₂ (structure by analogy) and solid SrSe from the Materials Project. That heat depends on how stable solid PdSn₂ really is, for which only a predicted structure was used. The higher the heat at saturation, the less dissolves.", "With the Se on Sn1, relaxing moves the nearest atoms: 1 Pd by 0.17 Å outwards; 4 Sn by 0.04 Å outwards on average. The Se ends 0.25 Å off the site, and as nearest neighbours has 1 Pd at 2.53 Å and 4 Sn at 3.22 to 3.26 Å. By the cell's stress and the host's bulk modulus, each atom of Se would hardly change the crystal's volume, by −0.1 Å³. This state has no moments, and no run started with one on the solute.", "On Sn2 the Se would change the volume by −2.1 Å³, and has 2 Pd at 2.60 Å, 4 Sn at 2.95 to 3.44 Å and 1 Sr at 3.25 Å. On Pd it would change the volume by +17.0 Å³, ends 2.23 Å off the site, and has 2 Sn at 2.58 to 2.92 Å, 1 Pd at 2.80 Å and 2 Sr at 2.94 Å. On Sr it would change the volume by −0.1 Å³, and has 12 Sn at 2.71 to 3.89 Å and 5 Pd at 3.83 to 4.23 Å.", "No site between the atoms was calculated. Each cell was relaxed again after the Se had been pushed 0.3 Å off its place, so that no symmetry could hold it. That lowered the cell's energy by 0.04 eV for the lone Se on Pd, and the results above are for that form. A lower form may still have been missed. Zero-point motion and the entropy of vibrations are left out."]}, "run_times": {"this_property": ["Choice of a supercell: 4 s on 16 vCPUs (Intel Xeon).", "r²SCAN single point, 13 runs: from 17 s (5 atoms, 1,200 k-points) to 5.5 min (50 atoms, 120 k-points) on 16 vCPUs, summing to 32 min.", "r²SCAN relaxation in a fixed cell, 13 runs (50 atoms, 12 k-points): from 44 s (4 steps) to 2.2 min (10 steps) on 16 vCPUs (AMD EPYC), summing to 16 min.", "Together these used 13 vCPU-hours.", "Its runs, timed or not, include those on the perfect crystal, but not any shared ones behind its elements' energies and its competing phases."]}}